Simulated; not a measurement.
{"material": "amorphous Ni₆₄Ir₁₈P₁₈", "nominal_atomic_percent": {"Ir": 18.0, "Ni": 64.0, "P": 18.0}, "how_its_cells_were_made": "The learned potential PET-MAD-S 1.6 cooled 6 melts of about 100 atoms (starting temperature 1700 to 1900 K) at 19 to 21 K/ps, with its pressure corrected to DFT's, to 45% of their starting temperature, and then to 300 K in a few ps. VASP, in r²SCAN at one k-point, without spin, then relaxed each glass's atoms and volume at 0 K. So fast a quench leaves more disorder than a real glass has, and the composition may really crystallise or unmix.", "cell": "Number 1 of 6. One cell's values scatter about the glass's.", "atoms_in_the_cell": {"Ir": 18, "Ni": 64, "P": 18}, "structure": {"method": "A learned potential's quench, relaxed in r²SCAN by VASP.", "cubic_cell_side_angstrom": 10.496, "positions_angstrom": {"Ir": [[1.84, 5.63, 9.51], [7.62, 3.3, 3.59], [9.83, 3.9, 6.89], [4.18, 3.52, 6.3], [8.06, 6.01, 0.26], [9.36, 9.12, 2.9], [3.15, 9.4, 8.51], [3.51, 0.38, 3.55], [1.46, 0.63, 1.76], [9.27, 5.19, 2.8], [5.33, 8.48, 10.08], [2.0, 6.05, 1.6], [1.23, 9.48, 4.06], [6.39, 4.32, 9.49], [4.06, 5.04, 3.11], [4.14, 4.93, 0.53], [6.89, 10.05, 8.72], [0.04, 2.25, 10.44]], "Ni": [[0.75, 0.18, 8.65], [4.59, 0.97, 5.74], [10.2, 7.2, 0.9], [2.88, 1.44, 7.47], [9.67, 9.96, 5.5], [8.43, 5.22, 5.19], [7.76, 8.53, 6.7], [3.46, 8.98, 5.46], [6.44, 2.03, 10.32], [3.05, 2.51, 2.26], [7.0, 4.29, 7.06], [8.87, 8.06, 9.09], [3.81, 9.64, 1.27], [1.23, 4.2, 3.0], [8.87, 6.11, 7.46], [9.04, 4.25, 9.22], [2.47, 1.47, 10.0], [4.67, 0.59, 9.75], [8.12, 3.56, 0.88], [5.85, 3.55, 1.78], [1.59, 8.51, 1.75], [1.63, 3.57, 6.06], [6.49, 0.96, 4.01], [9.89, 7.53, 5.71], [1.43, 3.29, 8.46], [2.9, 5.65, 5.34], [0.37, 7.09, 3.32], [8.41, 2.16, 5.92], [5.11, 6.96, 4.38], [0.41, 1.45, 6.33], [4.96, 5.97, 6.66], [1.33, 1.84, 4.05], [6.0, 4.77, 4.8], [2.82, 7.38, 3.56], [3.88, 3.4, 8.88], [5.8, 9.2, 5.06], [2.93, 7.69, 10.42], [0.35, 5.41, 4.94], [2.02, 3.61, 0.48], [9.04, 1.08, 3.81], [6.64, 5.73, 2.62], [1.36, 9.28, 6.66], [7.61, 7.54, 4.34], [9.92, 2.73, 2.28], [8.57, 0.62, 10.19], [5.62, 2.08, 7.82], [0.89, 8.08, 8.89], [5.15, 1.13, 1.82], [2.83, 7.31, 7.2], [7.89, 2.36, 8.4], [4.33, 6.35, 8.9], [9.98, 3.27, 4.54], [10.3, 9.52, 0.27], [6.77, 6.82, 8.48], [7.87, 8.72, 0.62], [5.27, 8.31, 7.32], [0.85, 5.92, 7.2], [8.98, 0.33, 7.65], [6.93, 0.42, 6.38], [4.62, 7.21, 1.82], [7.61, 1.41, 1.86], [4.89, 2.72, 3.88], [6.49, 9.31, 2.6], [10.49, 4.74, 0.69]], "P": [[7.79, 9.8, 4.52], [6.32, 2.62, 5.62], [2.94, 5.03, 7.56], [4.27, 2.58, 0.38], [10.04, 2.08, 8.27], [1.95, 9.76, 10.42], [4.48, 8.82, 3.35], [9.65, 0.64, 1.63], [8.29, 7.2, 2.24], [1.53, 7.39, 5.36], [9.89, 8.91, 7.47], [6.95, 6.52, 6.19], [2.3, 0.53, 5.58], [10.11, 6.22, 9.33], [6.48, 10.38, 0.58], [5.85, 6.38, 0.12], [2.86, 3.5, 4.3], [4.93, 10.47, 7.57]]}}, "density": {"method": "The volume that VASP's r²SCAN gave after the learned potential's quench.", "known_error": "Against 31 measured amorphous metals it was 3% high on average, and its root-mean-square error in a change was 9%.", "g_per_cm3": 11.2}, "resistivity": {"method": "Calculated by the Kubo–Greenwood formula, in r²SCAN without spin, by our plane-wave PAW DFT code, at 500 eV on a shifted 3×3×3 mesh. The formula's delta function is broadened to a half-width of 0.1 eV at 1/e of its height. The conductivity is averaged over the axes. The structure is VASP's relaxed one, with no thermal motion, so the temperature enters only by the Fermi function. Spin–orbit coupling, localisation beyond the cell, and a real sample's impurities, voids and surfaces are left out.", "known_error": "It narrowly missed our bar on 93 measured amorphous metals with under 40% of Mn, Fe and Co. It was about 10% low on average, and the root-mean-square error of the logarithm was 26% (32% among films), against 53% for one constant. By a split made afterwards, the 71 that are based on transition metals give 21% against 28%, with 83% of clearly different pairs in the right order, where our bar is 85%. All ten that measure over 300 µΩ cm came out at 0.4 to 0.7 of that. Only one of the 93 held nitrogen, and none was a boride or phosphide of an early transition metal.", "at_300_k_microohm_cm": 120.0, "at_other_broadenings_microohm_cm": {"0.05 eV": 121.0, "0.2 eV": 120.0, "0.4 eV": 123.0}, "notes_on_the_results": {"cautions": ["Among the checked alloys that were calculated at 100 to 200 µΩ cm, one constant did as well as this method (22%), so a small difference from another such alloy may not be real."]}}, "density_of_states": {"method": "Our sums over the same levels, in r²SCAN without spin, by our plane-wave PAW DFT code, each broadened by exp(−x²/s²) with s = 0.15 eV, and counting both spins.", "known_error": "It wasn't checked against measurements. A measured Sommerfeld coefficient is larger than the bare one, by the electrons' coupling to vibrations and spins.", "at_the_fermi_level_per_ev_and_atom": 0.97}, "run_times": ["r²SCAN ground state and Kubo–Greenwood sums in our DFT code (100 atoms): 202 s on 16 vCPUs (AMD EPYC)."]}